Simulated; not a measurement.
{"formula": "Y4PtTeS2", "space_group": "P2/m", "property": "plasma frequency and Fermi velocity", "method": {"name": "r²SCAN", "program": "The DFT code and BoltzTraP2 26.3.1", "known_error": "In our tests on 28 metals, its plasma frequencies missed the measured ones by 13% in the median and were mostly too high, most of all in the magnets Fe and FeSn, at 1.7 and 2.6 times the measured."}, "notes": ["BoltzTraP2 interpolated the bands from 793 irreducible k-points. The sums over the Fermi surface are at 300 K, without spin–orbit coupling. The plasma frequency is Drude's, unscreened. All electrons are taken to have one mean free path λ, which isn't calculated. Correlations that make electrons heavier are left out."], "values": {"plasma_frequency_eV": 2.94, "rms_fermi_velocity_1e5_m_per_s": 3.62, "resistivity_times_mean_free_path_1e-16_ohm_m2": 21.9, "lowest_plasma_frequency_eV": 2.51, "highest_plasma_frequency_eV": 3.2, "resistivity_times_mean_free_path_along_best_axis_1e-16_ohm_m2": 19.2, "resistivity_times_mean_free_path_along_worst_axis_1e-16_ohm_m2": 30.1}, "structure": {"cell": {"a": 7.127, "b": 4.001, "c": 7.156, "beta": 108.73}, "sites": [["Y", "2m", 0.2243, 0, 0.7267], ["Y", "2n", 0.231, 0.5, 0.251], ["Pt", "1a", 0, 0, 0], ["Te", "1e", 0.5, 0.5, 0], ["S", "1f", 0, 0.5, 0.5], ["S", "1g", 0.5, 0, 0.5]], "relaxed_in": "r²SCAN", "starting_structure": "a calculated one from the Alexandria database"}, "ground_state": {"method": "r²SCAN", "program": "dft", "energy_above_hull_meV_per_atom": 83, "magnetic_order": "none"}, "notes_on_the_results": {"notes": ["The plasma frequency is 3.20 eV at 18° from the normal to the bc plane, 3.07 along b and 2.51 at 18° from c, with a root mean square of 2.94. On their own k-mesh, these sums have 0.61 states per eV and atom at the Fermi level.", "The resistivity times λ is 19.2 × 10⁻¹⁶ Ω m² at 15° from [101], 19.4 along b and 30.1 at 15° from [10−1], with a harmonic mean of 21.9."]}, "run_times": {"this_property": ["r²SCAN single point with band energies, 5 runs (8 atoms, 240 k-points): from 10 s (bands at 793 k-points) to 32 s (bands at 288 k-points) on 16 vCPUs, summing to 1.7 min.", "BoltzTraP2, band interpolation and Boltzmann transport, 3 runs (8 atoms, 4 bands): from 2 s (113 irreducible k-points) to 4 s (793 irreducible k-points) on 4 vCPUs (AMD EPYC), summing to 8 s.", "Together these used 28 vCPU-minutes."]}}